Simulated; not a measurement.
{"property": "capture of carriers at a defect's level", "host": "zinc-blende InP", "formula": "InP", "space_group": "F-43m", "defect": "an interstitial H", "symbol": "H_i", "level": "(0/-1)", "method": "Every value is calculated by DFT, and not measured, in our plane-wave PAW DFT code. Each is under its method's name: the screened hybrid HSE06; DD-r²SCAN, which is r²SCAN with a share of 1/ε∞ = 0.103 of unscreened exact exchange; the middle-range hybrid HISS; or plain r²SCAN, whose gap is too narrow. The cell has 216 sites, on r²SCAN's lattice, with one mean-value k-point and smooth cutoffs centred on 480 eV (HSE06 and HISS) and 510 eV (DD-r²SCAN and r²SCAN). Each charge's start came from a search of many sites, shapes and spins in r²SCAN and HSE06, on an earlier build. HSE06 relaxed those starts. To find two states that a downhill path joins, one charge's structure is then given the other charge and relaxed. Each method relaxed both states at those spins, and followed each along the line through the minima, with closed shells kept unpolarised. Lower electronic states were searched for at both minima's structures, and not at the other points. The points take a looser SCF tolerance than the default, which moved a test's energy by under 0.2 meV. Where the carrier leaves its orbital on the defect, the difference of the two curves is extended as a straight line. Levels have Kumagai and Oba's correction (Phys. Rev. B 89, 195205), and count from that method's own band edges. The ions beyond the cell are added, as a second vibration that a point charge displaces, to the relaxation energies, Huang–Rhys factors, light, barriers and cross-sections. Cross-sections follow Alkauskas, Yan and Van de Walle (Phys. Rev. B 90, 075202), on each method's anharmonic curves. All take HSE06's electron–phonon coupling with the bands within 26 meV of the edge, uncorrected for the cell's charge, and a point charge's Sommerfeld factor at HSE06's harmonic mean mass. That analysis is by our own code. There is no spin–orbit coupling, dispersion term, vibrational entropy or narrowing of the gap by vibrations.", "lab_check": {"result": "This kind missed most of the marks that were set before it was compared with measurements. Only its levels passed. The figures are HSE06's, mostly for Si, Ge and GaN, and no gate oxide or silicon nitride was checked.", "levels": "Passed in HSE06 and DD-r²SCAN, and missed in the other two. 55 of 57 were found, and missed by 0.13 eV on average (10% of the gap), and by up to 0.67. DD-r²SCAN's missed by 0.13, HISS's by 0.18 and r²SCAN's by 0.28. Differences within a host missed by 0.14 eV, which is 90% of their mean size, though those over 0.2 eV had the right sign in 93% of pairs. The only three in oxides (Ga₂O₃ and ZnO) were all about 0.4 eV too shallow (34 to 71% of their depth). HSE06's gaps of GaN and AlN are 8% too narrow, and the other hybrids' 5 to 16% too wide. Oxides' gaps may be further off.", "relaxation_energies": "Missed. 20 were too large by 0.17 eV on average (53% of the measured mean), as an offset and not a factor, and the other hybrids' were larger still. In GaN about 0.07 eV of that comes from how the measured ones are defined. Changes within a host were good to 28%, and those over 0.1 eV had the right sign in 96% of pairs. Ten phonon energies were 37% too low, largely as they leave out the ions beyond the cell.", "light": "Missed. All 16 energies were too low, by 0.45 eV on average (17%; DD-r²SCAN's missed by 12% and HISS's by 11%) and by up to 1.3 in ZnO, though changes over 0.2 eV within a host all had the right sign. Ten widths in GaN were within 11% on average, but their order was unreliable.", "cross_sections": "Missed badly. 30 of 44 got a value. The 16 that release under three times their relaxation energy were off by a median factor of 10, and by up to 10⁵. The other 14 were off by a median factor of about 6,000, and by up to 10¹⁰ or more, nearly all too low, as were all 7 at attractive centres.", "barriers": "Missed. The cross-sections' own had a value for only 11, which missed by 0.02 eV on average, or as much as their size. Of the 16 classical barriers on the curves, 8 were under 0.1 eV, and the rest were 0.12 to 2.3 eV. So a high barrier or a small cross-section here doesn't show that the real capture is slow."}, "known_error": "A random sample, of 69 levels of 25 defects, was repeated in HSE06 in a cell about twice as large, at one k-point. In gaps over 2 eV the levels moved by 0.3% of the gap on average, the relaxation energies by 1.5% of their mean and the barriers by 5% of theirs. In narrower gaps those were 1.3%, 7% and 27%, the last mostly in a few cases. Cross-sections typically moved under twofold, but at worst by over 10⁵ (in Ge). By the later, fuller set of those repeats, about one in nine distances between the minima, and one in seven Huang–Rhys factors, moved by 10% or more. Searching 26 crossings in all coordinates changed their barriers by about 20% of their mean, and lowered 5 by over 0.1 eV. In a small cell, VASP's HSE06 repeated 172 sums of the two relaxation energies to 0.3% of their mean in the wider gaps, and to 0.5% in the narrower. In one more it ended in another electronic state, and was 55% higher. A barrier that rests on an extended curve is rough. Searching 61 defects again, with three times the random moves, found a lower state at 7 of their 183 stable charges (4%).", "definitions": "Q is the mass-weighted distance along the straight line from the higher charge's minimum (x = 0) to the lower's (x = 1). A charge's relaxation energy is its energy at the other's structure above its own minimum. Its phonon energy is from the cell's curvature along Q about that minimum, and its Huang–Rhys factor counts the phonons in its relaxation. A barrier on the curves is the least classical energy at which the two states meet, with the carrier at its band's edge. Tunnelling or a crossing off the line can make a real activation energy far lower, and a repulsive centre's field adds to it. Marcus's is (released − λ)²/4λ, for the mean relaxation energy λ, where the two are within twofold. A capture is inverted if it releases more than the final charge's relaxation energy. Light's energies are vertical ones, between the level and that band's edge. They're given where they lie in the gap and both charges keep the carrier on the defect, and don't show that it glows. A width is at half height, for a Gaussian. It takes one vibration along the line for all those in the cell, and so is narrower than they would give wherever soft and stiff ones both take part. A cross-section is for direct capture by many phonons alone, into one final structure, and is the coefficient over √(3kT/m), with the density-of-states mass. It leaves out capture through excited or hydrogen-like states, other vibrations, Auger capture and light, so a real one can be far larger. The carrier is taken to be in its band, though many oxides trap holes by themselves. A host's atom between the sites, with an empty site beside it, has sometimes just swung aside by about 1 Å, with its bonds whole. A small v is a vacancy.", "notes_with_values_in_HSE06_unless_they_name_another_method": ["Some of these results are doubtful; see the notes after them."], "band_gap_eV": {"HSE06": 1.35, "DD-r²SCAN": 1.48, "HISS": 1.73, "r²SCAN": 1.03}, "level_above_valence_band_eV": {"HSE06": 0.53, "DD-r²SCAN": 0.57, "HISS": 0.73, "r²SCAN": 0.32}, "distance_between_the_minima_u½Å": {"HSE06": 5.2, "DD-r²SCAN": 5.35, "HISS": 5.44, "r²SCAN": 5.11}, "longest_move_of_an_atom_Å": {"HSE06": 0.38, "DD-r²SCAN": 0.39, "HISS": 0.41, "r²SCAN": 0.5}, "part_of_each_relaxation_energy_from_ions_beyond_the_cell_eV": 0.03, "states": [{"charge": 0, "net_spin_μB": 1, "structure_in_HSE06": "One H lies between the sites, with 4 In at 2.53 to 2.54 Å and 6 P at 2.97 to 2.98 Å.", "relaxation_is_a_rough_one_from_an_extended_curve_in": "r²SCAN", "relaxation_energy_eV": {"HSE06": 0.43, "DD-r²SCAN": 0.44, "HISS": 0.53, "r²SCAN": 0.38}, "phonon_energy_meV": {"HSE06": 12, "DD-r²SCAN": 12, "HISS": 13, "r²SCAN": 11}, "Huang_Rhys_factor": {"HSE06": 35.0, "DD-r²SCAN": 35.0, "HISS": 40.0, "r²SCAN": 32.0}}, {"charge": -1, "net_spin_μB": 0, "structure_in_HSE06": "One H lies between the sites, with 1 In at 2.04 Å.", "relaxation_energy_eV": {"HSE06": 0.47, "DD-r²SCAN": 0.5, "HISS": 0.54, "r²SCAN": 0.63}, "phonon_energy_meV": {"HSE06": 14, "DD-r²SCAN": 15, "HISS": 15, "r²SCAN": 15}, "Huang_Rhys_factor": {"HSE06": 32.0, "DD-r²SCAN": 33.0, "HISS": 34.0, "r²SCAN": 41.0}}], "electron_capture": {"reaction": "H_i(0) + e⁻ → H_i(-1)", "centre": "neutral", "energy_released_eV": {"HSE06": 0.82, "DD-r²SCAN": 0.9, "HISS": 1.0, "r²SCAN": 0.71}, "barrier_rests_on_an_extended_curve_in": "r²SCAN", "barrier_on_the_curves_eV": {"HSE06": 0.11, "DD-r²SCAN": 0.14, "HISS": 0.2, "r²SCAN": 0.0}, "Marcus's_barrier_eV": {"HSE06": 0.08, "DD-r²SCAN": 0.1, "HISS": 0.1, "r²SCAN": 0.02}, "emitted_light_eV": {"HSE06": 0.35, "DD-r²SCAN": 0.4, "HISS": 0.46, "r²SCAN": 0.08}, "its_width_at_0_K_eV": {"HSE06": 0.17, "DD-r²SCAN": 0.17, "HISS": 0.17}, "absorbed_light_that_frees_the_carrier_eV": {"HSE06": 1.25, "DD-r²SCAN": 1.34, "HISS": 1.53}, "direct_multiphonon_cross_section_at_300_K_cm²": {"HSE06": 1.9e-15, "DD-r²SCAN": 6.4e-16, "HISS": 1.1e-16}, "its_range_among_the_hybrids_in_decades": 1.2, "in_HSE06": {"coupling_eV_per_u½Å": 0.02, "coupling_taken_at": "H_i(-1)", "Sommerfeld_factor_at_300_K": 1.0, "coefficient_at_300_K_cm³_per_s": 7.7e-08, "cross_section_cm²": {"150 K": 2.8e-16, "450 K": 4.2e-15}, "its_activation_energy_near_300_K_eV": 0.06}}, "hole_capture": {"reaction": "H_i(-1) + h⁺ → H_i(0)", "centre": "attractive", "energy_released_eV": {"HSE06": 0.53, "DD-r²SCAN": 0.57, "HISS": 0.73, "r²SCAN": 0.32}, "barrier_rests_on_an_extended_curve_in": "HSE06, DD-r²SCAN, HISS and r²SCAN", "barrier_on_the_curves_eV": {"HSE06": 0.01, "DD-r²SCAN": 0.02, "HISS": 0.03, "r²SCAN": 0.0}, "Marcus's_barrier_eV": {"HSE06": 0.0, "DD-r²SCAN": 0.01, "HISS": 0.02, "r²SCAN": 0.02}, "emitted_light_eV": {"HSE06": 0.1, "DD-r²SCAN": 0.13, "HISS": 0.2}, "absorbed_light_that_frees_the_carrier_eV": {"HSE06": 1.0, "DD-r²SCAN": 1.08, "HISS": 1.27, "r²SCAN": 0.95}, "doubts_on_the_cross_section": "An attractive centre often captures much faster through its hydrogen-like states.", "direct_multiphonon_cross_section_at_300_K_cm²": {"HSE06": 9.1e-15, "DD-r²SCAN": 7.5e-15, "HISS": 4.1e-15}, "its_range_among_the_hybrids_in_decades": 0.3, "in_HSE06": {"coupling_eV_per_u½Å": 0.0024, "coupling_taken_at": "H_i(0)", "Sommerfeld_factor_at_300_K": 5.4, "coefficient_at_300_K_cm³_per_s": 1.3e-07, "cross_section_cm²": {"150 K": 1.7e-14, "450 K": 5.9e-15}, "its_activation_energy_near_300_K_eV": -0.03}}, "agreement_between_methods": {"the_level_lies": {"in the gap's lower half": "HSE06, DD-r²SCAN, HISS and r²SCAN"}, "the_lower_barrier_on_the_curves_is": {"the hole's": "HSE06, DD-r²SCAN and HISS", "neither, within 0.05 eV or both too high": "r²SCAN"}, "the_electron's_capture_is": {"inverted": "HSE06, DD-r²SCAN, HISS and r²SCAN"}, "the_hole's_capture_is": {"inverted": "HSE06, DD-r²SCAN and HISS", "not inverted": "r²SCAN"}, "range_of_λ_among_the_hybrids_as_percent_of_its_mean": 18}, "atoms_in_HSE06": {"orbital_that_takes_the_carrier": "By Löwdin's projections at x = 0.5 and one k-point, which can make like atoms differ, it has 41% on H1 (mostly s), 5% on P5 (mostly p), 5% on P6 (mostly p) and 5% on P4 (mostly p), and 3% on the half of the atoms that is furthest from the defect.", "bonds_and_near_distances_that_change_most_Å_from_0_to_-1": ["In4–H1 2.538 → 2.038", "In4–P10 2.569 → 2.774", "In3–P9 2.569 → 2.629", "In2–P8 2.569 → 2.629", "In1–P7 2.569 → 2.629", "P4–In5 2.556 → 2.531"], "columns": "atom | place at x = 0, in Å from the defect's middle | move to x = 1, in Å | moments at x = 0 and 1, in μB | Bader charges likewise", "nearest_atoms": ["H1 | 0.00 0.00 0.00 | -0.07 0.07 -0.07 | 0.45 0.00 | -0.15 -0.55", "In1 | 1.46 -1.46 -1.47 | -0.07 0.07 0.04 | 0.03 0.00 | 0.99 1.03", "In2 | -1.47 -1.46 1.46 | 0.05 0.07 -0.07 | 0.03 0.00 | 0.99 1.03", "In3 | 1.46 1.47 1.46 | -0.07 -0.05 -0.07 | 0.03 0.00 | 0.99 1.03", "In4 | -1.46 1.47 -1.46 | 0.22 -0.22 0.22 | 0.03 0.00 | 0.99 1.07", "P1 | 0.00 -2.97 0.00 | -0.01 -0.03 -0.01 | 0.04 0.00 | -0.97 -0.97", "P2 | 0.00 0.00 2.97 | -0.01 0.01 0.03 | 0.04 0.00 | -0.97 -0.97", "P3 | 2.97 0.00 0.00 | 0.03 0.01 -0.01 | 0.04 0.00 | -0.97 -0.97", "P4 | 0.00 0.00 -2.97 | 0.02 -0.02 -0.10 | 0.04 0.00 | -0.97 -0.98", "P5 | -2.97 0.00 0.00 | -0.10 -0.02 0.02 | 0.04 0.00 | -0.97 -0.98", "P6 | 0.00 2.98 0.00 | 0.02 0.10 0.02 | 0.04 0.00 | -0.97 -0.98", "In5 | -1.48 -1.48 -4.44 | -0.01 -0.01 -0.03 | 0.01 0.00 | 0.98 0.98", "P7 | 2.95 -2.94 -2.95 | -0.03 0.03 0.03 | 0.01 0.00 | -0.98 -0.99", "P8 | -2.95 -2.94 2.95 | 0.03 0.03 -0.03 | 0.01 0.00 | -0.98 -0.99", "P9 | 2.95 2.95 2.95 | -0.03 -0.03 -0.03 | 0.01 0.00 | -0.98 -0.99", "P10 | -2.95 2.95 -2.95 | 0.10 -0.10 0.10 | 0.01 0.00 | -0.98 -0.97"]}, "curves_in_HSE06": {"columns": "x | Q in u½Å | the cell's energy in eV above its own minimum, of H_i(0) | of H_i(-1). Brackets mark a point that the curve leaves out, as one charge's electrons are changing their state there or before it, and a dash one that wasn't obtained.", "points": ["-2.09 | -10.90 | 2.625 | 4.028", "-1.59 | -8.28 | 1.423 | 2.699", "-1.09 | -5.67 | 0.626 | 1.717", "-0.57 | -2.97 | 0.160 | 0.988", "0.00 | 0.00 | 0.000 | 0.441", "0.25 | 1.30 | 0.027 | 0.266", "0.50 | 2.60 | 0.106 | 0.130", "0.75 | 3.90 | 0.232 | 0.036", "1.00 | 5.20 | 0.401 | 0.000", "1.51 | 7.85 | (0.724) | 0.227", "1.79 | 9.31 | – | 0.661", "2.07 | 10.74 | – | 1.471", "2.31 | 12.01 | – | 2.684"]}, "host_crystal": {"primitive_cell_Å": ["2.9534 -2.9534 0.0000", "-2.9534 0.0000 -2.9533", "2.9534 2.9534 0.0000"], "supercell_matrix": [[-3, -6, -3], [-3, 0, 3], [-3, 0, -3]], "nearest_image_Å": 17.7, "means_over_directions_in_r²SCAN": {"optical_permittivity": 9.74, "static_permittivity": 12.7, "mean_longitudinal_optical_phonon_meV": 42}, "masses_of_one_band_and_valley_in_HSE06": {"electron": {"density_of_states": 0.081, "harmonic_mean": 0.081}, "hole": {"density_of_states": 0.68, "harmonic_mean": 0.17}}}, "notes_on_the_results": {"notes_with_values_in_HSE06_unless_they_name_another_method": ["This H_i(0) lies 0.48 eV above the lowest that was found at that charge, and so is metastable. The level between the two charges' lowest states is at 1.01 eV from the valence band's edge.", "H_i(0) is never the lowest charge (a negative U), by at least 0.31 eV: +1 and -1 are equal at 1.32 eV from the valence band's edge.", "In r²SCAN an atom ended over 0.25 Å from its start, so the values are for another structure than HSE06's.", "In this host bonds that should be equal can come out slightly unequal. "]}, "run_times": ["HSE06 relaxation and search for lower electronic states in our DFT code, 4 runs (217 atoms): 43 to 66 s each on one H200.", "HSE06 in our DFT code: both charges' relaxations, the points of both curves, and the searches for lower electronic states (217 atoms): 427 s on one H200.", "HSE06 relaxation of the perfect supercell, and band edges in the primitive cell, in our DFT code (216 atoms): 19 s on one H200.", "HSE06 electron–phonon couplings with the band edges in our DFT code (217 atoms): 642 s on one H200.", "DD-r²SCAN in our DFT code: both charges' relaxations, the points of both curves, and the searches for lower electronic states (217 atoms): 510 s on one H200.", "DD-r²SCAN relaxation of the perfect supercell, and band edges in the primitive cell, in our DFT code (216 atoms): 30 s on one H200.", "HISS in our DFT code: both charges' relaxations, the points of both curves, and the searches for lower electronic states (217 atoms): 465 s on one H200.", "HISS relaxation of the perfect supercell, and band edges in the primitive cell, in our DFT code (216 atoms): 37 s on one H200.", "r²SCAN in our DFT code: both charges' relaxations, the points of both curves, and the searches for lower electronic states (217 atoms): 4,643 s on 32 vCPUs (Intel Xeon).", "r²SCAN relaxation of the perfect supercell, and band edges in the primitive cell, in our DFT code (216 atoms): 43 s on 32 vCPUs (AMD EPYC)."]}